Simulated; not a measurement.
{"formula": "Ag4HgF12", "space_group": "Immm", "property": "relaxed structure and formation energy", "method": {"name": "r²SCAN", "program": "dft", "known_error": "On oxides and halides in our tests, it missed measured formation enthalpies by 0.07 eV per atom and volumes by 1% on average. Its competing phases and elements may have used any of our builds. Put on one zero, their energies agreed within 0.13 meV per atom in nine of ten, but about one magnetic run in fifty ended in another state."}, "notes": ["A learned potential took the relaxation's first steps, and DFT finished it. No distortion of lower symmetry was looked for, except any that an order of spins or orbitals brings, so the crystal may be unstable against one.", "The values with spin–orbit coupling rest on a further run, with no atom moved and the spins started along c. All the others leave it out.", "The hull is built from a list of measured and predicted phases of these elements, in the same method. Most of those were relaxed by a learned potential and then loosely by DFT, which in a few left the potential's cell as it was.", "In our tests the cohesive energies of 22 transition metals missed by 0.4 eV per atom on average, and a compound carries its elements' errors in proportion.", "The states at the Fermi level are averaged over about 0.1 eV.", "A label such as F1 counts that element's sites, in the structure's order.", "The formation energy is relative to fcc Ag, solid Hg and F₂ molecules.", "Our list of phases has no other structure of this formula, so none was compared.", "Without a U, r²SCAN can turn an insulating oxide or halide with moments into a metal.", "r²SCAN can give a metal moments that are too large, or that the real one lacks, and can choose the wrong order."], "structure": {"cell": {"a": 7.974, "b": 8.148, "c": 8.493}, "sites": [["Ag", "8k", 0.25, 0.25, 0.25], ["Hg", "2a", 0, 0, 0], ["F", "8l", 0, 0.295, 0.285], ["F", "8m", 0.1897, 0, 0.2499], ["F", "8n", 0.1872, 0.2173, 0]], "relaxed_in": "r²SCAN", "before_relaxation": {"source": "a calculated one from the Alexandria database", "space_group": "Immm", "cell": {"a": 8.088, "b": 8.407, "c": 8.478}, "sites": [["Ag", "8k", 0.25, 0.25, 0.25], ["Hg", "2a", 0, 0, 0], ["F", "8l", 0, 0.2937, 0.2897], ["F", "8m", 0.1876, 0, 0.2392], ["F", "8n", 0.1876, 0.2274, 0]]}}, "values": {"formation_energy_eV_per_atom": -1.282, "energy_above_hull_meV_per_atom": 39, "cohesive_energy_eV_per_atom": 2.6, "band_gap_eV": 0.0, "states_at_fermi_level_per_eV_per_atom": 0.12, "unenhanced_sommerfeld_coefficient_mJ_per_K2_per_mol_of_atoms": 0.29, "density_g_per_cm3": 5.18, "volume_Å3_per_atom": 16.23, "magnetic_order": "antiferromagnetic", "kind_of_order_is_decided_in_this_method": true, "net_moment_μB_per_formula_unit": 0.0, "formation_energy_with_spin_orbit_eV_per_atom": -1.282, "band_gap_with_spin_orbit_eV": 0.0, "states_at_fermi_level_with_spin_orbit_per_eV_per_atom": 0.12, "dimensions_of_bonding": 3, "is_polar": false, "nearest_neighbours_Å": {"Ag–F": 2.05, "Hg–F": 2.32}, "neighbours": {"Ag": "6 F (2 at 2.05, 2 at 2.09 and 2 at 2.20 Å) [AgF₆ octahedron, angles 80 to 100°]", "Hg": "8 F (4 at 2.32 and 4 at 2.61 Å)", "F1": "2 Ag at 2.05 Å (153° apart)", "F2": "2 Ag at 2.09 Å (153° apart) and 1 Hg at 2.61 Å", "F3": "2 Ag at 2.20 Å and 1 Hg at 2.32 Å"}, "shortest_distances_of_other_pairs_Å": {"Ag–Hg": 3.55, "Ag–Ag": 3.99}, "lowest_mixture_of_other_formulas": [{"formula": "Ag2HgF8", "space_group": "P4/mcc", "share_of_atoms": 0.647, "formation_energy_eV_per_atom": -1.317, "structure_is_by_analogy": true}, {"formula": "AgF2", "space_group": "Pbca", "share_of_atoms": 0.353, "formation_energy_eV_per_atom": -1.328, "structure_is_from": "the Materials Project"}], "energy_above_that_mixture_meV_per_atom": 39}, "notes_on_the_results": {"notes": ["Through its 6 F, Ag shares edges with 2 Hg, and corners with 6 Ag (Ag–F–Ag 150 to 153°). Through its 8 F, Hg shares edges with 8 Ag."]}, "run_times": {"relaxation_and_ground_state": ["The learned potential PET-MAD, first guess at the structure, which DFT may not use (17 atoms): 15 s on 4 vCPUs (AMD EPYC).", "r²SCAN single point, 5 runs (17 atoms): from 13 s (4×4×4 k-mesh, light settings) to 33 s (32 k-points, spin-polarised) on 4 vCPUs (Intel Xeon), summing to 1.7 min.", "r²SCAN single point, 9 runs (spin-polarised): from 5 s (17 atoms, 4×4×4 k-mesh, light settings) to 31 s (34 atoms, 36 k-points, light settings) on 16 vCPUs, summing to 2.5 min.", "r²SCAN relaxation, 7 runs (17 atoms): from 21 s (192 k-points, 8 steps) to 60 s (192 k-points, spin-polarised, 8 steps) on 16 vCPUs (Intel Xeon), summing to 5.4 min.", "r²SCAN single point with band energies (17 atoms, 7×7×7 k-mesh, bands at 222 k-points, spin-polarised): 67 s on 16 vCPUs (Intel Xeon).", "r²SCAN single point with density of states (17 atoms, 4×4×4 k-mesh, 8×8×8 k-mesh for the density of states, spin-polarised): 10 s on 16 vCPUs (AMD EPYC).", "r²SCAN+SOC single point with density of states (17 atoms, 4×4×4 k-mesh, 8×8×8 k-mesh for the density of states): 67 s on 16 vCPUs (Intel Xeon).", "Together these used 2.9 vCPU-hours."]}}